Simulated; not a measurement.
{"formula": "RbFeMo2O8", "space_group": "P-3m1", "property": "the optical frequencies, with the atoms that move in each", "method": {"name": "lattice dynamics at Γ, starting from the crystal as relaxed in PBE+U (U = 3.5 eV on Fe and 4.38 eV on Mo)", "program": "our DFT code", "run_in": "PBE+U", "as_run": ["Our DFT code calculated the vibrations at Γ by perturbation theory in PBE+U, for the relaxed crystal, in its magnetic order and averaged over that order's domains."], "in_general": "The harmonic frequencies at the zone centre of the primitive cell are calculated in the ground state's own method and magnetic order, for a metal or an insulator. They leave out the longitudinal shift, anharmonicity and the rest of the zone, so they can't show that a crystal is stable. Against 15 or more crystals' measurements, r²SCAN's and HSE06's highest frequency was typically 2 or 3% off, more if soft. Our DFT code gives the force constants, or VASP the forces on displaced atoms, from which our own scripts take them. The scripts impose the crystal's symmetry and the acoustic sum rule, and find the modes."}, "structure": {"cell": {"a": 5.765, "c": 7.8}, "sites": [["Rb", "1a", 0, 0, 0], ["Fe", "1b", 0, 0, 0.5], ["Mo", "2d", "1/3", "2/3", 0.2759], ["O", "2d", "1/3", "2/3", 0.0536], ["O", "6i", 0.1627, 0.8373, 0.3465]], "relaxed_in": "PBE+U (U = 3.5 eV on Fe and 4.38 eV on Mo)", "starting_structure": "a calculated one from the Materials Project"}, "values": {"lowest_optical_vibration_at_Γ_in_cm⁻¹": 25, "highest_vibration_at_Γ_without_the_longitudinal_shift_in_cm⁻¹": 943}, "notes_on_the_results": {"notes": ["Our DFT code calculated the vibrations at Γ by perturbation theory in PBE+U, for the relaxed crystal, in its magnetic order and averaged over that order's domains.", "Optical vibrations at Γ in cm⁻¹, each with the element that has the largest share of its kinetic energy: 25 (100% O), 32 (×2, 77% O), 48 (×2, 80% Rb), 78 (81% Rb), 124 (100% O), 128 (×2, 96% O), 132 (×2, 66% O), 148 (75% Mo), 209 (×2, 77% Fe), 247 (56% Fe), 285 (×2, 96% O), 324 (×2, 96% O), 332 (×2, 82% O), 345 (94% O), 346 (64% O), 350 (×2, 74% O), 740 (×2, 79% O), 767 (×2, 79% O), 855 (83% O), 926 (81% O), 935 (97% O), 943 (100% O). In a polar crystal these are the transverse frequencies.", "Each element's frequency in cm⁻¹, if one of its atoms moved in every primitive cell, all in step, with the other atoms held, as a root mean square over sites and directions: Rb 58, Fe 232, Mo 398 and O 494. The root mean square of all the frequencies at Γ, with the three acoustic ones as zero, is 440 cm⁻¹."]}, "run_times": {"this_calculation": ["Our DFT code, PBE+U DFPT Γ-point phonons with their ground state (24 atoms, 45 k-points, spin-polarised): 30 min on 16 vCPUs (Intel Xeon)."]}}